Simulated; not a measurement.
{"material": "amorphous Ta₅₆Sc₄₄ oxide", "nominal_atomic_percent": {"O": 67.32, "Sc": 14.38, "Ta": 18.3}, "how_its_cells_were_made": "The learned potential PET-MAD-S 1.6 cooled 6 melts of about 98 atoms (starting temperature 4100 to 4400 K) at 90 to 96 K/ps, with its pressure corrected to DFT's, to 45% of their starting temperature, and then to 300 K in a few ps. VASP, in r²SCAN+rVV10 without spin, then relaxed each glass's atoms and volume at 0 K. Springs kept the hot anions from pairing. So fast a quench leaves more disorder than a real glass has, and the composition may really crystallise or unmix.", "cell": "Number 6 of 6. One cell's values scatter about the glass's.", "atoms_in_the_cell": {"O": 66, "Sc": 14, "Ta": 18}, "structure": {"method": "A learned potential's quench, last relaxed in r²SCAN+rVV10 by our DFT code.", "cubic_cell_side_angstrom": 10.774, "positions_angstrom": {"O": [[2.08, 9.56, 6.58], [0.1, 2.28, 7.36], [4.18, 7.33, 0.18], [9.27, 7.96, 5.81], [5.04, 3.18, 3.16], [6.3, 1.63, 8.22], [6.33, 4.2, 7.57], [6.58, 7.56, 9.64], [0.57, 7.85, 4.49], [5.8, 0.37, 1.98], [6.38, 10.57, 10.07], [1.39, 5.5, 3.3], [10.39, 1.15, 1.32], [6.9, 9.91, 4.94], [0.52, 5.17, 8.0], [3.51, 9.9, 9.58], [6.61, 5.9, 1.7], [1.76, 6.8, 10.11], [0.17, 3.85, 1.99], [8.19, 0.76, 2.96], [1.27, 0.19, 8.71], [8.92, 3.95, 6.42], [6.53, 5.08, 5.08], [5.5, 7.65, 5.31], [10.03, 6.89, 1.98], [8.84, 0.01, 9.65], [4.04, 6.07, 3.24], [2.22, 2.94, 3.76], [3.97, 0.78, 4.17], [8.79, 2.82, 9.16], [5.63, 8.26, 2.47], [3.22, 4.17, 8.66], [9.92, 10.27, 7.22], [7.0, 6.92, 7.18], [3.61, 6.74, 8.01], [7.29, 9.46, 7.5], [0.5, 9.28, 10.77], [5.65, 2.3, 5.7], [0.36, 8.3, 8.02], [9.74, 5.29, 4.2], [10.4, 5.17, 10.63], [3.36, 1.52, 6.7], [0.8, 2.76, 9.94], [10.57, 10.41, 4.93], [7.56, 8.75, 0.85], [9.21, 8.27, 9.63], [3.77, 4.0, 5.95], [7.99, 1.5, 6.1], [3.55, 9.87, 1.39], [1.96, 7.63, 1.92], [1.33, 10.7, 2.98], [9.45, 9.35, 2.77], [8.12, 2.37, 0.73], [7.72, 3.14, 3.72], [5.79, 2.22, 0.03], [8.68, 5.47, 8.76], [7.75, 7.44, 3.98], [5.42, 5.36, 9.85], [2.75, 4.63, 0.35], [2.57, 6.71, 5.62], [4.62, 9.92, 7.09], [3.67, 1.65, 9.14], [3.24, 8.79, 4.22], [0.94, 4.25, 5.68], [3.03, 1.77, 0.9], [10.35, 2.08, 4.16]], "Sc": [[6.34, 0.46, 6.46], [9.99, 3.08, 0.45], [9.88, 1.21, 6.05], [2.49, 8.64, 0.16], [4.63, 2.92, 7.6], [4.52, 0.51, 0.19], [9.63, 8.54, 1.0], [0.99, 5.64, 1.21], [7.07, 9.85, 2.76], [3.81, 8.14, 6.34], [5.94, 6.29, 3.68], [6.69, 2.18, 2.19], [10.56, 6.53, 9.21], [2.32, 5.11, 6.81]], "Ta": [[6.02, 7.39, 0.88], [3.09, 0.05, 7.87], [10.58, 9.91, 9.05], [10.08, 0.48, 2.95], [2.58, 2.87, 10.28], [0.24, 9.0, 6.1], [7.49, 9.21, 9.37], [6.86, 5.68, 8.52], [3.94, 2.7, 4.51], [9.66, 7.05, 3.86], [7.26, 8.24, 5.79], [7.29, 3.44, 5.44], [2.52, 6.97, 3.64], [3.07, 10.31, 3.13], [9.97, 3.75, 7.93], [7.31, 1.64, 9.85], [3.55, 5.9, 9.7], [0.51, 3.8, 3.94]]}}, "density": {"method": "The volume that VASP's r²SCAN+rVV10 gave after the learned potential's quench.", "known_error": "It was 4% from the measured density (root mean square) in 45 oxide glasses and dense films.", "g_per_cm3": 6.56}, "thermal_conductivity": {"method": "Calculated by the harmonic theory of Allen and Feldman, in r²SCAN+rVV10 without spin, by our plane-wave PAW DFT code. That relaxed the cell's atoms again at its volume, to 0.003 eV/Å, and found its force constants by perturbation theory, at 500 eV and Γ. They were interpolated to 4×4×4 wavevectors, with the long-ranged forces of the Born charges. A mode's diffusivity sums its couplings to the others by the heat flux, and we gave that sum's delta function a Gaussian's standard deviation of 1.1 meV, which is four spacings of the lower half of the modes. The modes have Bose–Einstein statistics, and the structure is frozen at every temperature. Anharmonicity, the long free paths of sound waves, any electrons' heat and a film's interfaces are left out.", "known_error": "It usually reads low, and it failed its check on films. For about 55 bulk oxide glasses at room temperature, it gave a median 0.8 of the measured value, and 0.65 to 1.1 for eight in ten. About a quarter of those were measured as diffusivities, which we multiplied by our own heat capacities. For 19 oxide and nitride films the median was 0.8 too, but that range was 0.5 to 1.6, and it predicted the changes between one laboratory's films no better than assuming none. In–Zn and In–Ga–Zn oxides read 0.45 to 0.75, and no oxide of Hf or Zr could be checked. Other temperatures are nearly unchecked, and the cold values can be much lower still, as Si₃N₄'s was at 100 K.", "at_300_k_w_per_m_k": 0.817, "along_x_y_and_z_at_300_k_w_per_m_k": [0.825, 0.808, 0.818], "by_temperature_w_per_m_k": {"100 K": 0.381, "150 K": 0.546, "200 K": 0.667, "250 K": 0.754, "300 K": 0.817, "400 K": 0.897, "500 K": 0.942, "600 K": 0.97}}, "dielectric_response": {"method": "Perturbation theory in r²SCAN+rVV10 by our DFT code, on a shifted 2×2×2 mesh, with the ions' part from the harmonic modes at Γ. One soft mode can dominate that part in a cell.", "known_error": "These weren't themselves checked against measurements. In 356 oxide cells both constants were a median 2% above those of a method in VASP, whose static constant erred by about 25% against measured oxides. That one was 1.6 to 1.8 times too high for five of nine films with much La or Zr, and only 0.4 to 0.6 of the four highest measured constants, those of Nb₂O₅, SrTa₂O₆, LaLuO₃ and a bismuth borate.", "electronic_dielectric_constant": 4.31, "static_dielectric_constant": 17.4, "mean_born_charges_e": {"O": -2.43, "Sc": 3.99, "Ta": 5.79}}, "run_times": ["r²SCAN+rVV10 relaxation, perturbation theory with a field and Allen–Feldman sums in our DFT code (98 atoms): 546 s on 16 vCPUs (AMD EPYC)."]}